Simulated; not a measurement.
{"formula": "MoGe2", "space_group": "I4/mmm", "property": "relaxed structure and formation energy", "method": {"name": "r²SCAN", "program": "dft", "known_error": "On alloys and other crystals with few anions or none in our tests, it missed measured formation enthalpies by 0.05 eV per atom and volumes by 1.5% on average."}, "notes": ["A learned potential took the relaxation's first steps, and DFT finished it. No distortion of lower symmetry was looked for, except any that an order of spins or orbitals brings, so the crystal may be unstable against one.", "The hull is built from a list of measured and predicted phases of these elements, in the same method. Most of those were relaxed by a learned potential and then loosely by DFT, which in a few left the potential's cell as it was.", "In our tests the cohesive energies of 22 transition metals missed by 0.4 eV per atom on average, and a compound carries its elements' errors in proportion.", "The states at the Fermi level are averaged over about 0.1 eV.", "The formation energy is relative to bcc Mo and diamond Ge.", "A real form can lie above another if it is made at high pressure or temperature. DFT can also misrank two forms, as r²SCAN puts rutile above anatase, and hcp Co above bcc."], "values": {"formation_energy_eV_per_atom": -0.098, "energy_above_hull_meV_per_atom": 47, "cohesive_energy_eV_per_atom": 4.56, "band_gap_eV": 0.0, "states_at_fermi_level_per_eV_per_atom": 0.12, "unenhanced_sommerfeld_coefficient_mJ_per_K2_per_mol_of_atoms": 0.27, "density_g_per_cm3": 8.88, "volume_Å3_per_atom": 15.04, "magnetic_order": "none", "dimensions_of_bonding": 3, "is_polar": false, "nearest_neighbours_Å": {"Ge–Ge": 2.65, "Mo–Ge": 2.69}, "neighbours": {"Mo": "10 Ge (8 at 2.69 and 2 at 2.77 Å) and 4 Mo at 3.32 Å", "Ge": "5 Ge (1 at 2.65 and 4 at 2.76 Å) and 5 Mo (4 at 2.69 and 1 at 2.77 Å)"}, "lowest_mixture_of_other_formulas": [{"formula": "Ge", "share_of_atoms": 0.556}, {"formula": "Mo3Ge", "space_group": "Pm-3n", "share_of_atoms": 0.444, "formation_energy_eV_per_atom": -0.155, "structure_is_from": "the Materials Project"}], "energy_above_that_mixture_meV_per_atom": -29}, "measured": ["Measured on MoGe2 (phase not stated): band gap 0 eV (metallic, no gap).", "Measured: density 8.91 g/cm³ (β, MoSi2 type, calculated from X-ray cell).", "Measured: density 8.91 g/cm³ (β, MoSi2 type, X-ray).", "Measured on Ge2Mo (Pnma): volume 15.65 Å³/atom (diffraction)."], "structure": {"cell": {"a": 3.319, "c": 8.192}, "sites": [["Mo", "2a", 0, 0, 0], ["Ge", "4e", 0, 0, 0.3383]], "relaxed_in": "r²SCAN", "before_relaxation": {"source": "a calculated one from the Materials Project", "space_group": "I4/mmm", "cell": {"a": 3.32, "c": 8.186}, "sites": [["Mo", "2a", 0, 0, 0], ["Ge", "4e", 0, 0, 0.3383]]}}, "notes_on_the_results": {"notes": ["The crystal lies 47 meV per atom above another structure of this formula, a measured one (COD 1528384) in space group Pnma. That structure has a formation energy of −0.144 eV per atom and 15.7 Å³ per atom, and is listed with 12 atoms in its primitive cell. On its own mesh of k-points, that structure's gap is zero in r²SCAN.", "The relaxed crystal is itself among the listed phases, one from the Materials Project, and the Materials Project or the COD lists a sample in its space group.", "No lower state came from starting with parallel spins.", "Its electrons could fill whole bands, but these overlap the next by at least 0.90 eV."]}, "run_times": {"relaxation_and_ground_state": ["r²SCAN single point, 4 runs (3 atoms): from 4 s (200 k-points, spin-polarised) to 19 s (864 k-points, spin-polarised, light settings) on 4 vCPUs, summing to 34 s.", "r²SCAN relaxation (3 atoms, 864 k-points, 4 steps): 9 s on 4 vCPUs (AMD EPYC).", "r²SCAN relaxation (3 atoms, 4,608 k-points, 4 steps): 9 s on 16 vCPUs (AMD EPYC).", "r²SCAN single point with band energies (3 atoms, 972 k-points, bands at 387 k-points): 6 s on 4 vCPUs (AMD EPYC).", "Together these used 5.7 vCPU-minutes."]}}